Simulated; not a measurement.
{"formula": "La4CoCu3", "space_group": "Pmm2", "property": "plasma frequency and Fermi velocity", "method": {"name": "r²SCAN", "program": "The DFT code and BoltzTraP2 26.3.1", "known_error": "In our tests on 28 metals, its plasma frequencies missed the measured ones by 13% in the median and were mostly too high, most of all in the magnets Fe and FeSn, at 1.7 and 2.6 times the measured."}, "notes": ["BoltzTraP2 interpolated the bands from 660 irreducible k-points. The sums over the Fermi surface are at 300 K, without spin–orbit coupling. The plasma frequency is Drude's, unscreened. All electrons are taken to have one mean free path λ, which isn't calculated. Correlations that make electrons heavier are left out.", "These are the figures of the magnetic order that is given, and can change much with that order.", "The remaining notes are on the crystal's structure and ground state.", "r²SCAN puts the magnetic metals Cr, Fe and Co too low in energy beside many of their compounds, so one that has been made can seem unstable, most of all where that element is among its competing phases.", "r²SCAN can give a metal moments that are too large, or that the real one lacks, and can choose the wrong order."], "values": {"plasma_frequency_eV": 2.52, "rms_fermi_velocity_1e5_m_per_s": 2.7, "resistivity_times_mean_free_path_1e-16_ohm_m2": 23.0, "lowest_plasma_frequency_eV": 2.22, "highest_plasma_frequency_eV": 2.74, "resistivity_times_mean_free_path_along_best_axis_1e-16_ohm_m2": 19.8, "resistivity_times_mean_free_path_along_worst_axis_1e-16_ohm_m2": 27.6, "spin_polarisation_of_current_percent": -4}, "structure": {"cell": {"a": 3.929, "b": 4.6, "c": 10.832}, "sites": [["La", "1a", 0, 0, 0], ["La", "1b", 0, 0.5, 0.29], ["La", "1c", 0.5, 0, 0.5214], ["La", "1d", 0.5, 0.5, 0.7904], ["Co", "1a", 0, 0, 0.7297], ["Cu", "1b", 0, 0.5, 0.5874], ["Cu", "1c", 0.5, 0, 0.2098], ["Cu", "1d", 0.5, 0.5, 0.0859]], "relaxed_in": "r²SCAN", "starting_structure": "a calculated one from the Alexandria database"}, "ground_state": {"method": "r²SCAN", "program": "dft", "energy_above_hull_meV_per_atom": 55, "magnetic_order": "ferrimagnetic"}, "notes_on_the_results": {"notes": ["The plasma frequency is 2.74 eV along b, 2.56 along a and 2.22 along c, with a root mean square of 2.52.", "The resistivity times λ is 19.8 × 10⁻¹⁶ Ω m² along b, 23.1 along a and 27.6 along c, with a harmonic mean of 23.0.", "The mean plasma frequency is 1.75 eV for the majority spin and 1.81 eV for the minority spin, which add in squares. In these sums the two spins have 0.39 and 0.43 states per eV and atom, with root-mean-square velocities of 2.72 and 2.69 × 10⁵ m/s. With one relaxation time, the current's spin polarisation is 4%, in favour of the minority spin.", "The remaining notes are on the crystal's structure and ground state.", "Against the structure on which the magnetic orders were first compared, the lowest one's relaxation shifts atoms by up to 0.07 Å."]}, "run_times": {"this_property": ["r²SCAN single point with band energies, 8 runs (16 atoms, 240 k-points, spin-polarised): from 3.5 min (bands at 46 k-points) to 5.5 min (bands at 320 k-points) on 16 vCPUs (AMD EPYC), summing to 37 min.", "BoltzTraP2, band interpolation and Boltzmann transport, 4 runs (16 atoms): from 4 s (22 bands, 46 irreducible k-points) to 9 s (26 bands, 660 irreducible k-points) on 4 vCPUs (AMD EPYC), summing to 23 s.", "Together these used 9.9 vCPU-hours."]}}